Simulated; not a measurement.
{"property": "binding of a point defect to a dislocation", "host": "GaSb", "host_structure": "zinc-blende", "dislocation": "30° Shockley partial", "burgers_vector": "1/6⟨112⟩, 2.50 Å long", "line": "⟨110⟩", "glide_plane": "{111}", "core": "Sb core", "form": "glide set, with its core atoms paired along the line", "defect": "interstitial Zn", "series": ["Interstitials at the 30° Shockley partial (Sb core) in GaSb, by defect", "Interstitial Zn at the dislocations of GaSb, by dislocation"], "definition": "The defect's energy in the perfect crystal less that at its best place found at the core, each over the same cell without it, so that a positive value means attraction. The defect is defined by the atoms added and removed, and may take any shape. The main value has the Fermi level at the middle of each method's own gap, and on each side the charge that HSE06 makes stable there, among those found. The cores' own bands keep their filling.", "cell": "A periodic cell of 576 atoms, 17.3 Å long along the line, has two straight dislocations of opposite sign, joined by a ribbon of intrinsic stacking fault. Each lies 21 Å from the nearest other, and the cell was strained to cancel its mean stress, except along the line. The two cores are chemically unlike, and can carry opposite charges, which shifts each one's electrostatic potential. One dislocation takes the defect.", "method": "Plane-wave PAW DFT in our DFT code, at 0 K, with no vibrations or spin–orbit coupling. Every run has a cutoff of 330 eV (the middle of its fade, and below the program's default for many elements), with our DFT code's larger frozen core for Sb, and Gaussian smearing of 0.01 eV. r²SCAN relaxed the structures, at its own lattice. The values in HSE06 and a dielectric-dependent r²SCAN hybrid (6.4% exact exchange, which is 1/ε∞ in r²SCAN) are single points on those. Each supercell's energy follows our DFT code's search for lower electronic states, magnetic ones included. The reference is a perfect supercell of 576 atoms with the same length along the line. Forces are under 0.02 eV/Å, at the k-point (¼, ¼, ¼). Charged cells have Kumagai and Oba's correction, with r²SCAN's static permittivity (a mean of 16.8), and the two cells are aligned by the potential at the atoms farthest from the cores. A charge counts only where our own test finds its carriers bound to the defect, and not spread through the cell or along a core. A carrier that only a hybrid's own relaxation would trap is missed.", "search": "At the core the learned potential PET-MAD made 96 relaxations, from unlike hollows and other places and from random leaps. At each charge of the main search another learned potential relaxed 76 starts. In 40 more in all, the interstitial had changed places with a near atom. DFT relaxed 12 structures: the lowest of those, and at other charges its own lowest. The perfect crystal was searched likewise, with 11 in DFT.", "known_errors": "This kind of calculation missed its small check against measurements. In Si, r²SCAN binds neutral O 44% and neutral B 90% more strongly than measured, and neutral Au 53% more weakly, though measurements average over sites. A weaker check of sites, mostly against images of nitride alloys, passed with 9 of 10: in eight cases in GaN, AlN and diamond (four from one experiment) r²SCAN puts the solute on the observed side of the core, as its size alone would, and in GaN it picks the dislocation that gathers more Al, but not the one that gathers more Mg. Binding energies in other hosts, and the charge levels, are unchecked. In 15 repeats, a cell with 1.8 times the atoms changed r²SCAN's binding by 0.025 eV (3%) on average, and by up to 0.08 eV (20%) for a charged dopant in GaAs. In 5, a longer line changed it by 0.016 eV (1%) on average. In 29 random cases, two searches from different seeds, one twice as wide and neither with exchanges of atoms, gave main values within 0.05 eV in 25. For a vacancy and an interstitial in SiC they differed by 0.6 and 0.7 eV (19 and 66%). In 6 cases the energy at some charge differed by over 0.1 eV, so the other charges and the levels are less sure. On 67 bindings in 14 semiconductors, r²SCAN in VASP differed by 0.024 eV (2%) on average, and at most by 0.18 eV (43%), for Cu in InP. That leaves out five in which VASP ended in another spin state, and those in which it gave no value. In 58 tests of r²SCAN, PBEsol and RPBE on small cells, these settings gave forces within 0.5% of those at 600 eV with the default cores.", "doubts": ["Some of these results are doubtful; see the notes after them."], "charge": {"at_the_core": 0, "in_the_perfect_crystal": 0}, "binding_energy_eV": {"r²SCAN": 1.11, "HSE06": 1.05, "dielectric-dependent r²SCAN hybrid": 1.16}, "agreement": "All find attraction. They span 0.11 eV, or 10% of their mean size.", "by_charge": {"+2": {"r²SCAN at the core": "leaves holes in a band", "r²SCAN in the perfect crystal": "4 Sb + 6 Ga at 2.72–3.14 Å, 0.0 μB, and metastable, as freeing carriers to a band gains 0.31 eV"}, "+1": {"r²SCAN at the core": "leaves holes in a band", "r²SCAN in the perfect crystal": "4 Ga + 6 Sb at 2.73–3.11 Å, 1.0 μB, and metastable, as freeing carriers to a band gains 0.25 eV"}, "0": {"r²SCAN at the core": "2 Sb + 2 Ga at 2.52–3.08 Å, 0.0 μB", "r²SCAN in the perfect crystal": "4 Sb + 1 Ga at 2.57–2.72 Å, 0.0 μB", "binding_eV": {"r²SCAN": 1.11, "HSE06": 1.05}}, "−1": {"r²SCAN at the core": "leaves electrons in a band", "r²SCAN in the perfect crystal": "not calculated"}, "−2": {"r²SCAN at the core": "leaves electrons in a band", "r²SCAN in the perfect crystal": "leaves electrons in a band"}}, "charge_levels": {"about": "Transitions between the charges that count, in eV above the perfect crystal's valence edge, so with no shallow, hydrogen-like ones. HSE06 has only the charges that r²SCAN makes stable, or nearly so, in or near its gap, at the core or in the crystal. The core's are given only within the window in which the clean core stays neutral, as judged by the clean array's bands and by opening a bond to trap two carriers.", "r²SCAN": {"crystal's_gap": 0.42, "in_the_perfect_crystal": "none found", "window": [0.09, 0.36], "at_the_core": "none found", "binding_eV_with_the_Fermi_level_at_the_window's_ends": [1.11, 1.11]}, "HSE06": {"crystal's_gap": 0.78, "in_the_perfect_crystal": {"+2/0": 0.02}, "window": [0.1, 0.65], "at_the_core": "none found", "binding_eV_with_the_Fermi_level_at_the_window's_ends": [1.05, 1.05]}}, "structures_in_r²SCAN": {"about": "Of the main states. Atoms are given in Å from the guest, with z along the line, and at the core y normal to {111}. The crystal's nearest neighbours are 2.66 Å apart. An interstitial's clean site is the six nearest atoms of the clean cell. A Löwdin charge depends on its basis, and suits only a comparison of the two places.", "clean_core": {"period_ang": 8.67, "in_8.67_ang_of_line": {"rings_of_3_4_5_or_7_atoms": {"5": 3}, "atoms_without_their_four_usual_neighbours": {"Sb bonded to 3 Ga and 1 Sb": 2}}, "shortest_and_longest_bonds_ang": {"Ga–Sb": [2.61, 2.76], "Sb–Sb": [2.93, 2.93]}, "least_and_greatest_bond_angle_deg": [92, 123]}, "at_the_core": {"ang_from_the_core's_middle": 1.3, "side": "the extra half-plane's (compressed)", "clean_site's_Voronoi_volume_percent_over_the_crystal's": 3.4, "electron's_potential_energy_at_the_clean_site_over_the_far_atoms'_eV": -0.2, "nearest_atoms": "2 Sb + 2 Ga at 2.52–3.08 Å", "host_atoms_that_moved_over_0.3_bonds": 1, "Lowdin_charge_e": 1.1, "moment_added_to_the_cell_muB": 0.0, "atoms": ["Zn 0.00 0.00 0.00", "Sb 0.38 0.04 2.49", "Sb 0.28 0.07 -2.56", "Ga -1.98 1.21 -1.35", "Ga 0.37 -2.51 -1.75", "Sb -3.16 0.25 0.89", "Ga 2.69 1.11 -2.12", "Ga 0.39 -2.59 2.67", "Ga 2.76 1.14 2.26", "Sb 1.62 -3.37 0.43", "Ga -1.92 1.19 3.12", "Sb 3.95 0.23 0.07", "Ga -3.30 -2.44 0.72", "Sb -1.53 3.80 -0.85", "Sb -2.11 -3.37 -1.49", "Ga 1.07 4.58 -0.47", "Ga 4.07 -2.43 0.23", "Sb -3.20 0.24 -3.54"]}, "in_the_perfect_crystal": {"nearest_atoms": "4 Sb + 1 Ga at 2.57–2.72 Å", "host_atoms_that_moved_over_0.3_bonds": 1, "Lowdin_charge_e": 1.18, "moment_added_to_the_cell_muB": 0.0, "relaxation_volume_from_the_cell's_pressure_ang3": 15.6, "atoms": ["Zn 0.00 0.00 0.00", "Sb 1.21 -0.86 2.09", "Ga -1.24 0.88 -2.15", "Sb 1.22 -0.86 -2.27", "Sb -0.05 2.72 -0.09", "Sb -2.58 -0.86 -0.09", "Ga -0.06 0.04 4.22", "Ga 3.69 0.04 2.07", "Ga 1.19 -3.50 2.07", "Ga 2.44 3.61 -0.13", "Ga 3.70 0.05 -2.30", "Ga 1.19 -3.51 -2.30", "Ga -2.59 -3.51 -0.13", "Ga -1.33 3.61 2.05", "Ga -3.85 0.05 2.05", "Ga -0.01 0.01 -4.52", "Ga -1.32 3.69 -2.28", "Ga -3.92 0.01 -2.28"]}}, "notes_on_the_results": {"doubts": ["Our DFT code warned of gap_may_close in HSE06 and the dielectric-dependent r²SCAN hybrid."]}, "run_times": ["r²SCAN relaxation of the host alone in the dipole's cell, with a search for lower electronic states, in our DFT code (576 atoms): 65 s on one H100.", "a search of a defect's sites and shapes, with the learned potential PET-MAD, 2 runs (576 atoms): 293 to 614 s each on 16 vCPUs (AMD EPYC).", "r²SCAN relaxation of the defect in the dipole's cell, with a search for lower electronic states, in our DFT code, 12 runs (577 atoms): 63 to 144 s each on one H100.", "relaxations with a learned potential, and not DFT, 12 runs (577 atoms): 7 to 21 s each on one shared H100.", "r²SCAN relaxation of the host after the guest has left, in the dipole's cell, with a search for lower electronic states, in our DFT code, 2 runs (576 atoms): 66 to 78 s each on one H100.", "HSE06 single point of the defect in the dipole's cell, with a search for lower electronic states, in our DFT code (577 atoms): 154 s on one H100.", "HSE06 single point of the host alone in the dipole's cell, with a search for lower electronic states, in our DFT code (576 atoms): 136 s on one H100.", "r²SCAN relaxation of carriers that the clean core traps, in the dipole's cell, with a search for lower electronic states, in our DFT code, 2 runs (576 atoms): 65 to 72 s each on one H100.", "HSE06 single point of carriers that the clean core traps, in the dipole's cell, with a search for lower electronic states, in our DFT code (576 atoms): 144 s on one H100.", "dielectric-dependent r²SCAN hybrid single point of the defect in the dipole's cell, with a search for lower electronic states, in our DFT code (577 atoms): 181 s on one H100.", "dielectric-dependent r²SCAN hybrid single point of the host alone in the dipole's cell, with a search for lower electronic states, in our DFT code (576 atoms): 178 s on one H100.", "r²SCAN relaxation of the host alone in the perfect supercell, with a search for lower electronic states, in our DFT code (576 atoms): 57 s on one H100.", "r²SCAN relaxation of the defect in the perfect supercell, with a search for lower electronic states, in our DFT code, 11 runs (577 atoms): 57 to 242 s each on one H100.", "HSE06 single point of the defect in the perfect supercell, with a search for lower electronic states, in our DFT code, 2 runs (577 atoms): 140 to 144 s each on one H100.", "HSE06 single point of the host alone in the perfect supercell, with a search for lower electronic states, in our DFT code (576 atoms): 136 s on one H100.", "dielectric-dependent r²SCAN hybrid single point of the defect in the perfect supercell, with a search for lower electronic states, in our DFT code (577 atoms): 174 s on one H100.", "dielectric-dependent r²SCAN hybrid single point of the host alone in the perfect supercell, with a search for lower electronic states, in our DFT code (576 atoms): 161 s on one H100."]}